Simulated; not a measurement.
{"formula": "La2(C3H2O6)3·6H2O", "space_group": "R32", "property": "phonon spectrum", "method": {"name": "harmonic phonons by finite displacements in r²SCAN+rVV10", "program": "The DFT code for the forces and phonopy 4.13 for the dynamical matrices, with our own scripts for the force constants, their interpolation and the sums", "known_error": "In our tests of r²SCAN on insulators without moments, the highest optical frequency at Γ, without any longitudinal shift, was typically 1.3% from the measured one (91 crystals) and the entropy at 298 K 1.2% (62), with nine in ten within about 6 and 4%, but one soft polar mode was 30% too low. Those tests had phonopy's usual interpolation, and not this one, which hasn't been tested against measurement. It's least sure for the softest sound waves, which it can make too stiff or too soft, and so for the displacements, above all in layers, chains or molecules."}, "notes": ["The force constants are from frozen waves at 4 distinct wavevectors, on a superlattice that is at least 17 Å across.", "The LO–TO splitting is from Born charges and ε∞ found by perturbation theory with r²SCAN.", "The optical frequencies at Γ are without the shift of the longitudinal modes.", "The sums over the modes are given whether or not the crystal survives to each temperature, and leave out anharmonicity and thermal expansion.", "An instability between the calculated wavevectors could be missed, as could a weak one to a uniform strain.", "The Debye temperature is that of a Debye spectrum with the same mean frequency, and can lie far from the usual one, which rests on the sound waves.", "Wavevectors q are in the reciprocal axes of the conventional cell.", "The remaining notes are on the crystal's structure and ground state.", "The gap in r²SCAN+rVV10 is typically 20 to 30% too narrow, by our tests."], "structure": {"cell": {"a": 9.725, "c": 21.002}, "sites": [["La", "6c", 0, 0, 0.2282], ["H", "18f", 0.0234, 0.832, 0.647], ["H", "18f", 0.0707, 0.5724, 0.7838], ["H", "18f", 0.0923, 0.8436, 0.8759], ["C", "9d", 0.462, 0, 0], ["C", "18f", 0.0189, 0.3073, 0.3918], ["O", "18f", 0.0084, 0.8259, 0.1439], ["O", "18f", 0.0351, 0.2759, 0.7602], ["O", "18f", 0.0573, 0.4929, 0.2683], ["O", "18f", 0.0589, 0.858, 0.3186]], "relaxed_in": "r²SCAN+rVV10", "starting_structure": "a measured one from the Crystallography Open Database"}, "values": {"has_imaginary_modes": false, "highest_frequency_cm-1": 3594, "optical_frequencies_at_gamma_cm-1": [46, 46, 64, 64, 66, 86, 90, 90, 92, 102, 102, 113, 119, 119, 128, 133, 133, 137, 146, 148, 148, 154, 154, 169, 170, 170, 177, 179, 194, 194, 197, 197, 201, 212, 220, 220, 242, 247, 247, 250, 260, 260, 294, 294, 315, 317, 317, 355, 366, 366, 376, 376, 380, 406, 444, 444, 453, 459, 459, 459, 492, 492, 500, 511, 524, 524, 588, 589, 589, 627, 627, 628, 629, 632, 632, 640, 651, 662, 662, 672, 672, 693, 697, 716, 716, 719, 719, 747, 748, 748, 815, 815, 832, 832, 833, 834, 844, 844, 857, 857, 878, 880, 880, 884, 910, 995, 996, 996, 1120, 1120, 1121, 1142, 1142, 1160, 1337, 1345, 1345, 1392, 1397, 1397, 1398, 1422, 1422, 1451, 1451, 1454, 1616, 1616, 1620, 1627, 1627, 1645, 1656, 1656, 1657, 1663, 1663, 1685, 2959, 2959, 2970, 2974, 3007, 3007, 3296, 3296, 3315, 3320, 3320, 3324, 3571, 3573, 3573, 3576, 3576, 3577], "highest_longitudinal_frequency_at_gamma_cm-1": 3594, "frequencies_at_zone_boundary_cm-1": {"q = (0, 1/2, 1)": [35, 39, 44, 57, 60, 63, 65, 73, 79, 82, 88, 95, 105, 108, 109, 113, 116, 125, 126, 132, 139, 141, 144, 146, 150, 160, 160, 174, 177, 181, 190, 190, 192, 195, 204, 204, 221, 225, 231, 235, 238, 239, 247, 249, 262, 302, 306, 313, 319, 334, 345, 362, 365, 380, 381, 388, 396, 447, 451, 453, 458, 458, 464, 489, 496, 501, 512, 519, 532, 587, 587, 588, 626, 628, 628, 631, 633, 636, 638, 643, 662, 662, 664, 675, 702, 709, 715, 720, 732, 732, 734, 736, 750, 815, 824, 831, 833, 833, 841, 842, 842, 843, 857, 881, 881, 885, 897, 900, 995, 996, 997, 1120, 1125, 1129, 1136, 1152, 1158, 1341, 1345, 1352, 1393, 1397, 1398, 1414, 1414, 1419, 1453, 1454, 1456, 1607, 1618, 1619, 1628, 1638, 1647, 1648, 1654, 1669, 1670, 1678, 1680, 2961, 2969, 2974, 2995, 3000, 3011, 3300, 3306, 3310, 3315, 3331, 3332, 3570, 3572, 3572, 3576, 3584, 3586], "q = (1/2, 0, 1/2)": [44, 49, 51, 53, 57, 66, 68, 71, 79, 88, 88, 96, 100, 100, 107, 111, 111, 122, 129, 133, 137, 140, 145, 150, 153, 157, 163, 171, 177, 179, 189, 191, 193, 198, 200, 211, 212, 227, 229, 234, 241, 241, 248, 255, 256, 299, 306, 318, 318, 328, 333, 363, 369, 371, 388, 399, 400, 446, 452, 452, 454, 460, 460, 491, 499, 503, 511, 519, 532, 586, 588, 589, 626, 629, 630, 631, 633, 636, 636, 645, 661, 666, 667, 674, 703, 703, 717, 717, 718, 733, 736, 746, 751, 815, 826, 828, 832, 834, 838, 840, 841, 847, 858, 878, 884, 886, 895, 902, 995, 996, 996, 1120, 1124, 1132, 1136, 1151, 1159, 1342, 1342, 1347, 1395, 1395, 1396, 1415, 1417, 1418, 1453, 1454, 1459, 1604, 1617, 1626, 1635, 1636, 1640, 1646, 1657, 1670, 1673, 1678, 1684, 2961, 2965, 2969, 2994, 2997, 3031, 3298, 3301, 3313, 3315, 3329, 3335, 3571, 3572, 3573, 3575, 3579, 3591], "q = (0, 0, 3/2)": [47, 47, 53, 53, 64, 64, 65, 78, 82, 82, 82, 99, 99, 110, 117, 117, 121, 123, 129, 135, 135, 145, 145, 154, 154, 154, 170, 173, 173, 173, 178, 192, 192, 197, 206, 206, 214, 214, 225, 234, 235, 235, 252, 265, 265, 299, 299, 315, 315, 342, 343, 357, 357, 383, 383, 391, 394, 447, 447, 450, 459, 459, 466, 486, 490, 490, 524, 524, 528, 588, 589, 589, 624, 624, 628, 632, 632, 633, 639, 649, 656, 656, 672, 672, 700, 719, 719, 724, 732, 732, 735, 736, 736, 814, 814, 832, 834, 834, 837, 842, 842, 858, 858, 880, 880, 880, 882, 909, 995, 996, 996, 1120, 1120, 1121, 1143, 1143, 1162, 1344, 1344, 1349, 1392, 1399, 1399, 1406, 1422, 1422, 1451, 1451, 1454, 1605, 1605, 1626, 1641, 1645, 1645, 1650, 1650, 1664, 1664, 1664, 1687, 2959, 2959, 2977, 3001, 3006, 3006, 3306, 3306, 3309, 3309, 3324, 3341, 3570, 3570, 3571, 3580, 3580, 3586]}, "dispersion_cm-1": {"(ζ, 0, 0)": {"ζ = 0": [0, 0, 0, 46, 48, 64, 64, 66, 86, 90, 91, 92, 102, 103, 113, 119, 119, "…", 3573, 3573, 3576, 3577, 3594], "ζ = 3/4*": [37, 47, 52, 54, 58, 64, 69, 76, 80, 82, 85, 95, 97, 108, 113, "…", 3571, 3573, 3578, 3580, 3588], "ζ = 3/2": [35, 39, 44, 57, 60, 63, 65, 73, 79, 82, 88, 95, 105, 108, 109, "…", 3570, 3572, 3572, 3577, 3584, 3586]}, "(ζ, ζ, 0)": {"ζ = 0": [0, 0, 0, 46, 48, 64, 64, 66, 86, 90, 91, 92, 102, 103, 113, 119, 119, "…", 3573, 3573, 3576, 3577, 3594], "ζ = 1/3*": [37, 48, 52, 55, 60, 62, 71, 71, 80, 84, 88, 95, 96, 103, 111, "…", 3572, 3573, 3576, 3583, 3587], "ζ = 1/2": [35, 39, 44, 57, 60, 63, 65, 73, 79, 82, 88, 95, 105, 108, 109, "…", 3570, 3572, 3572, 3577, 3584, 3586]}, "(0, 0, ζ)": {"ζ = 0": [0, 0, 0, 46, 46, 64, 64, 66, 86, 90, 90, 92, 102, 102, 117, 119, 119, 128, 133, 133, 137, 148, 148, 152, "…", 3341, 3571, 3573, 3573, 3576, 3576, 3585], "ζ = 3/4*": [33, 36, 45, 47, 52, 63, 64, 68, 85, 86, 87, 101, 101, 103, 115, "…", 3571, 3572, 3578, 3579, 3586], "ζ = 3/2": [47, 47, 53, 53, 64, 64, 65, 78, 82, 82, 82, 99, 99, 110, 117, 117, 121, 123, 129, 135, 135, 145, 145, "…", 3341, 3570, 3570, 3571, 3580, 3580, 3586]}}, "density_of_states": {"bin_width_cm-1": 200, "percent_of_modes": [21, 14, 10, 13, 11, 4, 4, 4, 8, 0, 0, 0, 0, 0, 3, 1, 4, 4]}, "mean_frequency_cm-1": 950, "mean_frequency_by_element_cm-1": {"La": 141, "H": 1664, "C": 962, "O": 478}, "debye_temperature_of_the_mean_frequency_K": 1823, "widest_gap_cm-1": 1264, "branch_groups": [{"branches": 45, "range_cm-1": [0, 266], "kinetic_energy_percent": {"O": 76, "La": 12}}, {"branches": 12, "range_cm-1": [293, 407], "kinetic_energy_percent": {"O": 85}}, {"branches": 6, "range_cm-1": [444, 466], "kinetic_energy_percent": {"O": 83}}, {"branches": 6, "range_cm-1": [486, 533], "kinetic_energy_percent": {"O": 51, "H": 42}}, {"branches": 3, "range_cm-1": [586, 590], "kinetic_energy_percent": {"C": 57, "O": 35}}, {"branches": 12, "range_cm-1": [624, 676], "kinetic_energy_percent": {"H": 49, "O": 39, "C": 12}}, {"branches": 9, "range_cm-1": [693, 751], "kinetic_energy_percent": {"H": 86}}, {"branches": 10, "range_cm-1": [814, 861], "kinetic_energy_percent": {"H": 40, "C": 33, "O": 27}}, {"branches": 5, "range_cm-1": [877, 910], "kinetic_energy_percent": {"H": 51, "O": 37, "C": 12}}, {"branches": 3, "range_cm-1": [995, 997], "kinetic_energy_percent": {"C": 74, "O": 16}}, {"branches": 6, "range_cm-1": [1119, 1162], "kinetic_energy_percent": {"C": 69, "O": 29}}, {"branches": 3, "range_cm-1": [1337, 1352], "kinetic_energy_percent": {"O": 47, "C": 45}}, {"branches": 6, "range_cm-1": [1391, 1422], "kinetic_energy_percent": {"H": 74, "C": 15, "O": 12}}, {"branches": 3, "range_cm-1": [1451, 1459], "kinetic_energy_percent": {"C": 55, "O": 33, "H": 12}}, {"branches": 12, "range_cm-1": [1604, 1694], "kinetic_energy_percent": {"H": 48, "C": 35, "O": 17}}, {"branches": 6, "range_cm-1": [2958, 3038], "kinetic_energy_percent": {"H": 93}}, {"branches": 6, "range_cm-1": [3296, 3341], "kinetic_energy_percent": {"H": 94}}, {"branches": 6, "range_cm-1": [3569, 3594], "kinetic_energy_percent": {"H": 94}}], "zero_point_energy_meV_per_atom": 176.7, "vibrational_free_energy_meV_per_atom": {"50 K": 176, "100 K": 175, "200 K": 168, "298 K": 157, "600 K": 98, "1000 K": -21}, "vibrational_entropy_J_per_K_mol_atoms": {"50 K": 1.4, "100 K": 4.0, "200 K": 9.0, "298 K": 13.2, "600 K": 23.6, "1000 K": 33.4}, "isochoric_heat_capacity_J_per_K_mol_atoms": {"50 K": 2.5, "100 K": 5.3, "200 K": 9.2, "298 K": 12.2, "600 K": 17.4, "1000 K": 20.5}, "isochoric_specific_heat_at_298_K_J_per_g_K": 0.818, "mean_on_site_force_constant_N_per_m": {"La": 239, "H": 245, "C": 819, "O": 476}, "rms_displacement_along_one_axis_at_298_K_Å": {"La": 0.095, "H": 0.189, "C": 0.113, "O": 0.157}, "rms_displacement_along_one_axis_at_0_K_Å": {"La": 0.036, "H": 0.138, "C": 0.056, "O": 0.073}, "rms_displacement_by_axis_at_298_K_Å": {"La": {"c": 0.092, "perpendicular to c": 0.097}, "H": {"c": 0.189, "perpendicular to c": 0.19}, "C": {"c": 0.111, "perpendicular to c": 0.113}, "O": {"c": 0.159, "perpendicular to c": 0.156}}}, "ground_state": {"method": "r²SCAN+rVV10", "program": "dft", "energy_above_hull_meV_per_atom": 74, "magnetic_order": "none"}, "notes_on_the_results": {"notes": ["For the interpolation, each force constant, apart from the dipoles' part, which is summed by Ewald's method, is shared among its pair's periodic images, with weights that fall as the seventh power of their distance, and the shares are then adjusted to meet Born and Huang's conditions of rotational invariance and zero stress. That leaves the modes at the superlattice's own wavevectors as they were calculated.", "The zone's boundary is listed only where a wave doubles the cell. The softest mode there has 69% of its kinetic energy on O and 23% on La, and moves the atoms mostly perpendicular to c. O moves furthest.", "The dispersion's lines are in the reciprocal axes of the conventional cell, and run from Γ up to the wave that doubles the primitive cell. A point with * is interpolated, which is least sure for the lowest branches, and can make a real mode imaginary, or an imaginary one real. At ζ = 0 the longitudinal modes have their shift for that direction. Only the lowest and the highest modes are listed, and … stands for the rest."]}, "run_times": {"this_property": ["r²SCAN+rVV10 single point, 242 runs: from 17 s (53 atoms, 32 k-points) to 2.0 min (106 atoms, 16 k-points) on 16 vCPUs (Intel Xeon), summing to 3.0 h.", "r²SCAN DFPT permittivity and Born charges with their ground state (53 atoms, 3×3×3 k-mesh, further k-points of its own for the field's response): 33 s on 16 vCPUs (Intel Xeon).", "phonopy, phonon spectrum and thermal properties from given force constants (53 atoms): 21 s on 4 vCPUs (Intel Xeon).", "phonopy, phonon spectrum and thermal properties from given force constants (53 atoms): 2.4 min on 1 vCPU (Intel Xeon).", "phonopy, phonon density of states from given force constants (53 atoms): 22 s on 1 vCPU (Intel Xeon).", "phonopy, phonon dispersion from given force constants (53 atoms): 5 s on 1 vCPU (Intel Xeon).", "Together these used 48 vCPU-hours."]}}